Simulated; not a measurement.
{"step": "cyclo[C(CHCH2)CHCHCHCH]* → cyclo[C(CCH2)CHCHCHCH]* + H*", "face": "δ-Ni₂Si(100)", "about": "Part of a network of reactions for the thermal atomic layer deposition of Ni2Si on itself. The slab was cut from the crystal at rev-vdW-DF2's lattice (a = 5.016, b = 3.715, c = 7.040 Å), and is 6.9 Å thick, with its lowest 44% of atoms held and Ni outermost. In rev-vdW-DF2 it had the lowest surface energy, by only 1 to 3%, of 57 endings of 9 low-index faces that aren't polar, each in its smallest cell, at chemical potentials midway between those of the film's equilibria with its two neighbouring solids. In rev-vdW-DF2's tests of this slab with Cl, CO and an adatom, a finer k-mesh than the energies' moved an energy of adsorption by up to 0.007 eV (0.5%), a wider cell (where the site was the same) by 0.009 eV (0.7%), and more held layers by 0.07 eV (5.0%), where the percentages are of those energies' mean size. The film is taken to be this form of the crystal, though it may grow in another, or be amorphous.", "method": "Plane-wave PAW DFT in our DFT code. rev-vdW-DF2 made the structures and vibrations, from starts that learned potentials proposed, and r²SCAN+rVV10, optB88-vdW and RPBE are single points on those structures. optB88-vdW is close kin to rev-vdW-DF2, so their agreement shows little, and RPBE has no dispersion, so it binds large fragments too weakly. A star marks what is adsorbed. Each fragment is alone in its cell on a clean face, where a film that grows is crowded and rough. Energies are electronic, with no zero-point energy unless they say so. The slab is Ni48Si24, with its lowest 32 atoms held, in a cell of 1.05 nm² by 22.5 Å, with a dipole correction. Its k-mesh is 2×2 shifted for structures and 3×3 for energies, which are extrapolated from a Gaussian smearing of 0.2 eV. Each energy had a search for lower electronic states. rev-vdW-DF2's also tested for a magnet, and the other methods have spin only where it found one. Wavenumbers are with the slab held still, so by the reduced mass the stretch of a bond to one of its atoms is too low, by up to about half where that atom is much the lighter. Reactants and products are each at their lowest found, and apart, from runs that aren't among those timed here. Atoms count as bonded within 1.22 times the sum of their covalent radii plus 0.1 Å, and hollows of different stacking aren't told apart.", "search": "The learned potential PET-MAD began 18 scans and 40 guesses with the bonds half made, and refined the lowest, which it also tried at 24 other places. Another learned potential climbed from 32 copies of the lowest tops. DFT tried 2 of the lowest paths, and a lower one may exist. Moves between sites and conformers are taken to be faster than the step. One calculator jumped between all these structures, which is the likely cause of any warning on its trajectory's energy.", "known_errors": ["Against 15 barriers of small molecules on Ru, Rh, Ir and NiAl, derived from measurements (three are those of functionals that match molecular beams, one of them RPBE), the mean absolute error was 0.41 eV (46% of the mean size) in rev-vdW-DF2, 0.50 (55%) in r²SCAN+rVV10, 0.35 (39%) in optB88-vdW and 0.16 (18%) in RPBE. On average rev-vdW-DF2 put the 7 from the gas 0.56 eV (77%) too low, the 5 splittings on the surface 0.29 eV (31%) too low and the 3 recombinations 0.28 eV (22%) too high. In rev-vdW-DF2, 29 differences between them of over 0.2 eV (0.87 on average) were 58% off, and 86% had the right sign. So rev-vdW-DF2 missed our pass mark (0.2 eV and 25%, with differences under 50% off and 85% right in sign). RPBE met it. Trends between faces are barely tested. No measured case had a halogen, a precursor or a large ligand, or was on Mo or a silicide.", "A random 162 steps were searched again on PET-MAD alone, about three times as hard and from another seed. In rev-vdW-DF2 its top was over 0.1 eV lower (about 14% of a typical barrier) in 24, and that much higher in 11. Only 10 of the lower ones were converged saddles that lead to the products, and those were at most 0.5 eV lower.", "As a test of the program alone, VASP made r²SCAN+rVV10 single points on the same structures for 1099 steps of smaller fragments without spin. Its barriers differed from our DFT code's by a mean 0.004 eV (0.6% of their mean size), and by at most 0.03."], "outcome": "The top is a saddle that was converged on DFT's forces, with a negative curvature along its mode. DFT relaxations from its two sides gave the structures before and after it. Those could stop at 0.05 eV/Å, so either may be a shelf and no true minimum.", "top_above_the_reactants_eV": {"rev-vdW-DF2": 1.1, "r²SCAN+rVV10": 1.1, "optB88-vdW": 1.2, "RPBE": 1.29, "range": "0.19 eV, 16% of their mean size (0.10 eV without RPBE)"}, "reaction_energy_eV": {"rev-vdW-DF2": 0.89, "r²SCAN+rVV10": 0.88, "optB88-vdW": 1.02, "RPBE": 0.99, "range": "0.14 eV, 15% of their mean size (0.14 eV without RPBE)", "signs": "agree"}, "rates": {"about": "By transition-state theory, at kT/h over the highest in free energy of the top and the two sides, with no tunnelling, diffusion or count of equivalent paths. Where two fragments meet, a constant is per site, and is to be multiplied by both coverages. The adsorbate's atoms vibrate harmonically on a rigid slab, with imaginary modes and those under 50 cm⁻¹ raised to that, which understates the entropy of what is loosely bound.", "°C": [200, 300, 400], "forward": {"rev-vdW-DF2_zero_point_change_to_the_top_eV": -0.17, "rev-vdW-DF2_prefactor_over_the_top_at_300_°C_per_s": "3.5e+12", "log10_rate_constant_per_s": {"rev-vdW-DF2": [2.6, 4.4, 5.7], "r²SCAN+rVV10": [2.6, 4.4, 5.7], "optB88-vdW": [1.5, 3.5, 4.9], "RPBE": [0.6, 2.7, 4.3], "range": [2.0, 1.7, 1.4], "range_without_RPBE": [1.1, 0.9, 0.8]}}, "backward": {"rev-vdW-DF2_zero_point_change_to_the_top_eV": -0.01, "rev-vdW-DF2_prefactor_over_the_top_at_300_°C_per_s": "7.3e+12", "log10_rate_constant_per_s": {"rev-vdW-DF2": [10.7, 11.1, 11.4], "r²SCAN+rVV10": [10.6, 11.0, 11.3], "optB88-vdW": [11.0, 11.4, 11.6], "RPBE": [9.8, 10.3, 10.8], "range": [1.2, 1.1, 0.8], "range_without_RPBE": [0.4, 0.4, 0.3]}}}, "in_rev-vdW-DF2": {"apart": {"cyclo[C(CHCH2)CHCHCHCH]*": "C to 1 Ni (×5)", "cyclo[C(CCH2)CHCHCHCH]*": "C to 1 Ni (×5); C to 2 Ni", "H*": "H to 2 Ni"}, "along_the_path": {"before": {"eV_against_the_top_on_the_structures_mesh": -0.84, "parting_C4–H5_Å": 1.12, "bonded": "C to 1 Ni (×6)"}, "top": {"eV_against_the_top_on_the_structures_mesh": 0.0, "parting_C4–H5_Å": 1.96, "bonded": "C to 1 Ni (×5); C to 2 Ni; H to 1 Ni"}, "after": {"eV_against_the_top_on_the_structures_mesh": -0.09, "parting_C4–H5_Å": 2.81, "bonded": "C to 1 Ni (×5); C to 2 Ni; H to 1 Ni and 1 Si"}}, "at_the_top": {"bonds_to_the_slab_Å": {"C1–Ni(s)": [2.07], "C4–Ni(s)": [1.92, 2.11], "H5–Ni(s)": [1.48], "C7–Ni(s)": [2.09], "C9–Ni(s)": [2.07], "C11–Ni(s)": [2.25], "C13–Ni(s)": [2.13]}, "own_bonds_Å": {"C1–C4": 1.41, "C4–C6": 1.45, "C6–C7": 1.44, "C7–C9": 1.43, "C9–C11": 1.46, "C6–C13": 1.45, "C11–C13": 1.43}, "bader_charge_e": -0.58, "bader_charges_e": {"C1": -0.12, "C4": -0.21, "C6": -0.04, "C7": -0.11, "C9": -0.12, "C11": -0.1, "C13": -0.12}, "work_function_eV": {"clean": 4.95, "with_it": 4.41}, "d_band_centre_of_the_bonded_atoms_when_clean_eV": -1.48, "largest_move_of_a_slab_atom_Å": 0.49, "wavenumbers_cm-1": "404i 80 118 184 235 247 263 304 332 378 461 501 563 617 668 703 729 739 788 795 827 874 883 973 1005 1021 1044 1166 1187 1259 1292 1307 1370 1396 1439 1891 2998 3090 3106 3116 3124 3133", "structure_Å": "C1 0.00 0.00 1.71; H2 0.88 0.26 2.30; H3 -0.84 0.70 1.80; C4 -0.22 -1.35 1.35; H5 -2.01 -2.10 1.57; C6 0.76 -2.36 1.69; C7 0.51 -3.76 1.91; H8 -0.47 -4.16 2.16; C9 1.77 -4.43 2.03; H10 1.93 -5.42 2.45; C11 2.81 -3.43 1.86; H12 3.87 -3.61 2.08; C13 2.20 -2.16 1.69; H14 2.68 -1.19 1.82; Ni(s) 0.18 -0.18 -0.35; Ni(s) -1.62 -1.89 0.15; Ni(s) 1.10 -4.59 0.08; Ni(s) 2.84 -2.71 -0.26"}}, "run_times": ["a search for a fragment's poses with the learned potential PET-MAD (86 atoms): 788 s on 16 vCPUs (Intel Xeon).", "a search for a step's saddles with the learned potential PET-MAD (86 atoms): 722 s on 16 vCPUs (AMD EPYC).", "rev-vdW-DF2 search for a saddle and its ends in our DFT code, with the learned potential PET-MAD choosing the steps, 2 runs (86 atoms): 294 to 1,394 s each on 16 vCPUs (AMD EPYC, Intel Xeon).", "rev-vdW-DF2 relaxation of a slab in our DFT code (72 atoms): 23 s on 16 vCPUs (AMD EPYC).", "rev-vdW-DF2 single point on a slab in our DFT code, with a search for lower electronic states, 3 runs (72 to 86 atoms): 21 to 706 s each on 16 vCPUs (AMD EPYC, Intel Xeon).", "r²SCAN+rVV10 single point on a slab in our DFT code, with a search for lower electronic states, 2 runs (72 to 86 atoms): 89 to 469 s each on 16 vCPUs (AMD EPYC, Intel Xeon).", "optB88-vdW single point on a slab in our DFT code, with a search for lower electronic states, 2 runs (72 to 86 atoms): 32 to 158 s each on 16 vCPUs (AMD EPYC, Intel Xeon).", "RPBE single point on a slab in our DFT code, with a search for lower electronic states, 2 runs (72 to 86 atoms): 26 to 41 s each on 16 vCPUs (AMD EPYC).", "searches for saddles and their ends with a learned potential, and not DFT (86 atoms): 48 s on one shared H100.", "rev-vdW-DF2 force constants of an adsorbate by finite differences in our DFT code, 3 runs (86 atoms): 357 to 1,180 s each on 16 vCPUs (AMD EPYC, Intel Xeon)."]}